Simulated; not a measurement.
{"formula": "PbO2", "space_group": "Pbcn", "property": "point defect", "of": {"defect": "Cl on O's site"}, "method": {"name": "HSE06 supercell at one k-point, with the atoms held where r²SCAN left them after a search in PBEsol, and corrected for its size", "program": "VASP 6.6.1, with our DFT code for the band gap and the permittivities, and pydefect 0.10.1 for the correction", "known_error": "Twenty donors' levels were 0.13 eV from measured ones on average, but the eight deeper than 0.1 eV were 0.3 off and the worst 1.2; those tests had no host whose gap r²SCAN closes."}, "notes": ["Charges from +1 to −1 were calculated, in a supercell of 48 atoms whose images lie 9.5 Å apart. There, at one mean-value k-point, away from Γ, VASP relaxed ten defect structures with PBEsol, and then, with r²SCAN, the best at each charge that the defect held. A relaxation stops, often at its first step in the second functional, once it is predicted to gain under 4 meV more in the first or 8 meV in the second, and that gain is counted. One that runs out of steps may have up to 50 meV left. The size correction (after Kumagai and Oba) uses a static permittivity of 18 to 23 by axis, from our DFT code's perturbation theory with r²SCAN. That functional gives this crystal next to no gap, so the permittivity is a rough one, from a coarse k-mesh that avoids the points of high symmetry, and with the response to a field in HSE06.", "The values leave out spin–orbit coupling."], "caution": "Some of these results are doubtful; see the notes after them.", "values": {"host_band_gap_eV": 0.2, "stable_charges": [1, 0], "further_charges_may_be_stable": true, "transition_levels": [{"charges": "+1/0", "above_valence_band_eV": null, "below_conduction_band_eV": null}]}, "structure": {"cell": {"a": 5.044, "b": 5.949, "c": 5.479}, "sites": [["Pb", "4c", 0, 0.179, 0.25], ["O", "8d", 0.2325, 0.0958, 0.5722]], "relaxed_in": "r²SCAN", "starting_structure": "a measured one from the Crystallography Open Database"}, "ground_state": {"method": "r²SCAN", "program": "our DFT code", "energy_above_hull_meV_per_atom": 0, "magnetic_order": "none"}, "notes_on_the_results": {"notes": ["VASP then ran HSE06 on two of the defect's structures and on the perfect cell, with the atoms held. Those are the states that were stable in r²SCAN or might become so, and the hybrid hasn't tested any other charge. The valence-band top is the perfect cell's highest level, moved by r²SCAN's step from its k-point to the true top, and the gap of 0.2 eV is HSE06's by our DFT code.", "As the Fermi level rises through the gap, the defect's charge goes from +1 to 0. (+1/0) isn't settled: at a charge of 0, no state was found that holds its electron, but with a calculated band mass of 3.9 free-electron masses that would be bound too tightly for a hydrogen-like model. It isn't known whether the defect can turn negative.", "Counting from the valence-band top, the study from r²SCAN's energies, in the same gap, has (+1/0) not settled.", "At a charge of +1, it has 3 Pb at 2.47 to 2.66 Å and 5 O at 2.83 to 3.01 Å, where O had 3 Pb at 2.14 to 2.24 Å and 4 O at 2.73 to 2.98 Å, and lies 0.3 Å off the site.", "In HSE06 some of the charge is in a band at a charge of 0, so that state is left out.", "At a charge of −1 the extra electrons spread widely from each of the search's usual starting structures that settled in PBEsol, whose conduction band lies too low. So four distorted starting structures were relaxed again at a k-point where that band lies 1.04 eV higher. None gave a settled structure with those electrons localised in the gap. A DX centre isn't ruled out.", "These further numbers aren't settled. A state at a charge of 0 isn't counted, since some of the charge is in a band. If it is counted, then by HSE06's own states, at +1 and 0, (+1/0) lies 1.66 eV inside the conduction band. The energy of so spread an electron depends on the cell. At its one k-point, the perfect crystal's lowest empty level lies 1.94 eV above the conduction-band bottom, and the electron gains up to 0.20 eV by exchange with itself.", "With so narrow a gap in r²SCAN the bands are far from parabolic, so the band mass is rough, and so is a shallow level's depth. Only the nearest neighbours are listed, so longer bonds may be left out.", "In r²SCAN the crystal's bands meet or nearly do, so its step to the valence-band top is rough.", "Another form of this crystal is 2 meV per atom lower, so this one may be unstable to a distortion that this supercell can't hold.", "The remaining notes are on the crystal's structure and ground state.", "The ground state's bands, in r²SCAN, touch or overlap only slightly, and that functional can close a real gap."]}, "run_times": {"this_property": ["Our DFT code, r²SCAN single point (12 atoms, 54 k-points): 4 s on 4 vCPUs (AMD EPYC 9R45).", "Our DFT code, HSE06 single point with band energies, 3 runs (12 atoms, 108 k-points, bands at 4 k-points): 75 to 94 s each on 16 vCPUs (AMD EPYC), summing to 4.3 min.", "Our DFT code, r²SCAN single point with band energies (12 atoms, 108 k-points, bands at 4 k-points): 5 s on 4 vCPUs (AMD EPYC 9R45).", "Our DFT code, r²SCAN DFPT permittivity and Born charges with their ground state, stopped by an error (12 atoms, 54 k-points): 2.1 min on 16 vCPUs (AMD EPYC).", "Our DFT code, HSE06 DFPT permittivity and Born charges with their ground state (12 atoms, 54 k-points): 6.7 min on 16 vCPUs (Intel Xeon 6975P-C).", "Our DFT code, r²SCAN DFPT Γ-point phonons with their ground state (12 atoms, 54 k-points): 12 min on 16 vCPUs (Intel Xeon).", "pydefect, finite-size charge corrections, 10 runs: 1 to 3 s each on 4 vCPUs (AMD EPYC), summing to 24 s.", "Its runs, timed or not, include those on the perfect crystal, and the semilocal search for the defect's structures."]}}